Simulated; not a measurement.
{"formula": "FeGa2Al6", "space_group": "P-62m", "property": "orbital make-up of the electronic states", "method": {"name": "r²SCAN, with Löwdin's projections of the states", "program": "our DFT code", "known_error": "In our tests on 61 crystals, our DFT code and VASP agreed within 0.05 eV on a centre and 1 point on a share nine times in ten, but another choice of orbitals often changes a share by 10 to 60% of itself, and typically moves a centre by 0.1 eV, or by 0.3 for an early metal's d and 0.7 for a metal's p."}, "notes": ["Our DFT code projects the states on free atoms' orbitals, made orthogonal by Löwdin's method, and our own script averages over energy, so counts and shares are approximate.", "A shell's centre is the mean energy of the middle 80% of its filled states, over all its element's atoms, and its marks are the means around their 10% and 90% points. Its count includes its share of the bonds, so a formally empty shell has one too.", "Energies are from the Fermi level, and states are counted down to −12 eV, or −17 for Ga 4s, Ga 4p and Al 3p. A shell may have gaps between its marks, so its centre is a mean and needn't be a level. Weight in a distant band can pull a mark far out, and the centre too.", "Densities of states are of both spins, and are converged to about 5%, except beside narrow peaks and in dips. Those at the Fermi level are averaged over about 0.1 eV, so beside a steep edge they take in its tail.", "The rest of the states lies in shells that aren't named, such as most elements' outer s, or in no orbital, as between the atoms. Most metals' empty p shells aren't projected on, so their neighbours' counts and shares take in part of that weight.", "The remaining notes are on the crystal's structure and ground state.", "r²SCAN puts the magnetic metals Cr, Fe and Co too low in energy beside many of their compounds, so one that has been made can seem unstable, most of all where that element is among its competing phases.", "r²SCAN can give a metal moments that are too large, or that the real one lacks, and can choose the wrong order."], "values": {"filled_shells": {"Fe 3d": {"electrons_per_atom": 7.2, "centre_eV": -1.88, "lower_mark_eV": -3.6, "upper_mark_eV": -0.7}, "Ga 4s": {"electrons_per_atom": 1.1, "centre_eV": -6.46, "lower_mark_eV": -10.5, "upper_mark_eV": -2.1}, "Ga 4p": {"electrons_per_atom": 2.4, "centre_eV": -3.79, "lower_mark_eV": -8.6, "upper_mark_eV": -0.7}, "Al 3p": {"electrons_per_atom": 2.0, "centre_eV": -4.49, "lower_mark_eV": -9.2, "upper_mark_eV": -1.0}}, "states_at_the_fermi_level_per_eV_per_atom": 0.23, "mean_states_per_eV_per_atom_in_ranges_from_the_fermi_level": {"−1.5 to 0 eV": 0.49, "−0.3 to 0 eV": 0.29, "0 to 0.3 eV": 0.22, "0 to 1.5 eV": 0.34}, "shares_at_the_fermi_level_percent": {"Al 3p": 37, "Fe 3d": 20, "Ga 4p": 16, "Ga 4s": 2, "the rest": 25}, "states_at_the_fermi_level_per_eV_per_atom_of_its_element": {"Fe 3d": 0.41, "Ga 4s": 0.02, "Ga 4p": 0.16, "Al 3p": 0.13}}, "structure": {"cell": {"a": 6.999, "c": 3.274}, "sites": [["Fe", "1a", 0, 0, 0], ["Ga", "2d", "1/3", "2/3", 0.5], ["Al", "3f", 0.362, 0, 0], ["Al", "3g", 0.7439, 0, 0.5]], "relaxed_in": "r²SCAN", "starting_structure": "a calculated one from the Alexandria database"}, "ground_state": {"method": "r²SCAN", "program": "our DFT code", "energy_above_hull_meV_per_atom": 57, "magnetic_order": "antiferromagnetic"}, "notes_on_the_results": {"notes": ["Within 1.5 eV of the Fermi level the density of states, per eV and atom and averaged over about 0.1 eV, is highest (0.75) at −1.10 eV. Within 1.5 eV of the Fermi level it is lowest (0.22) at +0.10 eV."]}, "run_times": {"this_property": ["Our DFT code, r²SCAN single point with density of states (18 atoms, 165 k-points, 1,200-point k-mesh for the density of states, spin-polarised): 51 s on 16 vCPUs (AMD EPYC)."]}}